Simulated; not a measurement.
{"formula": "InZrTaO6", "space_group": "P-31c", "property": "electric field gradients and quadrupole couplings", "method": {"name": "r²SCAN", "program": "dft", "known_error": "In our tests on 74 crystals, 83 quadrupole couplings of various elements lay typically 10% from the measured ones, and within 25% four times in five, though small ones can be far off."}, "notes": ["The gradients are for atoms at rest. Vzz is the tensor's principal value of largest size. A coupling is the size of eQVzz/h, for the isotope's tabulated quadrupole moment Q (Stone, IAEA, INDC(NDS)-0833, 2021).", "Spin–orbit coupling is left out, which can move the gradients at and beside In and Ta. In our tests it moved some heavy elements' by next to nothing, and Bi's in Bi₂Se₃ by over half.", "The remaining notes are on the crystal's structure and ground state.", "In a wide-gap oxide of Ti, V, Nb, Ta, Mo or W, the gap in r²SCAN is typically 0 to 15% below the measured edge of absorption, by our tests."], "values": {"sites": {"In": {"Vzz_1e21_V_per_m2": 1.6, "asymmetry": 0.0, "Vzz_axis": "along c", "isotope": "115In", "quadrupole_coupling_size_MHz": 29.9, "highest_NQR_line_MHz": 4.98}, "Zr": {"Vzz_1e21_V_per_m2": 7.69, "asymmetry": 0.0, "isotope": "91Zr", "quadrupole_coupling_size_MHz": 32.7, "highest_NQR_line_MHz": 9.82}, "Ta": {"Vzz_1e21_V_per_m2": 13.8, "asymmetry": 0.0, "isotope": "181Ta", "quadrupole_coupling_size_MHz": 1060, "highest_NQR_line_MHz": 227}, "O": {"Vzz_1e21_V_per_m2": 4.88, "asymmetry": 0.34, "isotope": "17O", "quadrupole_coupling_size_MHz": 3.02, "highest_NQR_line_MHz": 0.887}}}, "structure": {"cell": {"a": 5.332, "c": 9.08}, "sites": [["In", "2b", 0, 0, 0], ["Zr", "2c", "1/3", "2/3", 0.25], ["Ta", "2d", "2/3", "1/3", 0.25], ["O", "12i", 0.0154, 0.3545, 0.6329]], "relaxed_in": "r²SCAN", "starting_structure": "a calculated one from the Alexandria database"}, "ground_state": {"method": "r²SCAN", "program": "dft", "energy_above_hull_meV_per_atom": 106, "magnetic_order": "none"}, "notes_on_the_results": {"notes": ["By Löwdin's projections, In's p orbital along the axis of Vzz holds 0.37 electrons, and the two across it 0.39 each on average. These counts move charge from anions to cations, so they compare only between sites with like neighbours, and to about 0.03 electron. In our tests an imbalance of under 0.2 electron followed the gradient poorly."]}, "run_times": {"this_property": ["r²SCAN single point with electric field gradients (18 atoms, 196 k-points): 13 s on 4 vCPUs (AMD EPYC).", "r²SCAN single point (18 atoms, 196 k-points): 16 s on 4 vCPUs (AMD EPYC).", "Together these used 1.9 vCPU-minutes."]}}